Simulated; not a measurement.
{"formula": "PdAu2Zn3", "space_group": "P4/mmm", "property": "plasma frequency and Fermi velocity", "method": {"name": "r²SCAN", "program": "The DFT code and BoltzTraP2 26.3.1", "known_error": "In our tests on 28 metals, its plasma frequencies missed the measured ones by 13% in the median and were mostly too high, most of all in the magnets Fe and FeSn, at 1.7 and 2.6 times the measured."}, "notes": ["BoltzTraP2 interpolated the bands from 1360 irreducible k-points. The sums over the Fermi surface are at 300 K, without spin–orbit coupling. The plasma frequency is Drude's, unscreened. All electrons are taken to have one mean free path λ, which isn't calculated. Correlations that make electrons heavier are left out."], "structure": {"cell": {"a": 3.064, "c": 9.638}, "sites": [["Pd", "1a", 0, 0, 0], ["Au", "2g", 0, 0, 0.3255], ["Zn", "1d", 0.5, 0.5, 0.5], ["Zn", "2h", 0.5, 0.5, 0.1538]], "relaxed_in": "r²SCAN", "starting_structure": "a calculated one from the Alexandria database"}, "values": {"plasma_frequency_eV": 8.35, "rms_fermi_velocity_1e5_m_per_s": 12.2, "resistivity_times_mean_free_path_1e-16_ohm_m2": 8.81, "lowest_plasma_frequency_eV": 7.69, "highest_plasma_frequency_eV": 8.66, "resistivity_times_mean_free_path_along_best_axis_1e-16_ohm_m2": 8.12, "resistivity_times_mean_free_path_along_worst_axis_1e-16_ohm_m2": 10.6}, "ground_state": {"method": "r²SCAN", "program": "dft", "energy_above_hull_meV_per_atom": 8, "magnetic_order": "none"}, "notes_on_the_results": {"notes": ["The plasma frequency is 8.66 eV in the ab plane and 7.69 along c, with a root mean square of 8.35. On their own k-mesh, these sums have 0.27 states per eV and atom at the Fermi level.", "The resistivity times λ is 8.12 × 10⁻¹⁶ Ω m² in the ab plane and 10.6 along c, with a harmonic mean of 8.81."]}, "run_times": {"this_property": ["r²SCAN single point with band energies, 5 runs (6 atoms, 486 k-points): from 12 s (bands at 90 k-points) to 33 s (bands at 320 k-points) on 4 vCPUs (AMD EPYC), summing to 1.9 min.", "r²SCAN single point with band energies, 2 runs (6 atoms, 486 k-points): 10 s (bands at 528 k-points) and 15 s (bands at 1,360 k-points) on 16 vCPUs (AMD EPYC).", "BoltzTraP2, band interpolation and Boltzmann transport, 4 runs (6 atoms, 6 bands): from 13 s (90 irreducible k-points) to 23 s (1,360 irreducible k-points) on 4 vCPUs (AMD EPYC), summing to 64 s.", "Together these used 19 vCPU-minutes."]}}